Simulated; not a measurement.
{"material": "amorphous Si₆₆Mg₃₄ oxide", "family": "silicate glasses and oxynitrides", "design": {"base": "Si", "second": "Mg", "second_percent": 34, "third": null, "third_percent": 0, "fourth": null, "fourth_percent": 0, "nitrogen": 0}, "nominal_atomic_percent": {"Mg": 12.78, "O": 62.41, "Si": 24.81}, "method": "One cell of this glass, which learned potentials quenched from the melt and DFT then relaxed. One cell's values scatter about the glass's. Springs kept the hot anions from pairing. So fast a quench leaves more disorder than a real glass has, and the composition may really crystallise or unmix. VASP then calculated the cells in r²SCAN+rVV10 at one k-point, without spin. A learned potential proposes how the ions follow a strain or a field, and directions in which it slides are pinned. That can leave one cell's modulus a fifth too high. The moduli are Voigt's averages, an upper bound. Neighbours are counted within 1.32 times the cation's usual distance to its three nearest anions, and their means are over the cations. The mean bond length averages each kind of bond's median. The formation energy is from the elements' crystals and molecules, with no correction. The electrons' responses are plain r²SCAN's. The spectrum is of independent electrons on a finer mesh, with the empty bands raised by HSE06's shift. Tauc's line is fitted where α is 30,000 to 200,000 per cm, and no gap is given where it ends well below the cells' lowest transitions. The index is at 633 nm, from ε∞ in a finite field, with that spectrum's dispersion.", "check_against_measurements": {"summary": "Against measurements on dense films and bulk glasses of oxides and oxynitrides, this method's mean error, and its root-mean-square error in a change, were: density 1% low and 5% (45 cases); Young's modulus 18% low and 21% (29 cases); index 1% high and 3% (34 cases); dielectric constant κ 3% low and 37% (76 cases); Tauc gap 13% low and 23% (31 cases, and 1 with no value). Over amorphous materials of all sorts, they were 1% high and 2% for 50 bond lengths, and 1% high and 13% for 53 coordination numbers. No formation energy or thermal conductivity was compared.", "properties": {"density": {"bar": "met", "least_change_taken_as_resolved": "12%"}, "Young's modulus": {"bar": "missed, with an error in a change of 21% (23% among films), against a bar of 11% and 64% for predicting no change", "least_change_taken_as_resolved": "26%"}, "refractive index": {"bar": "missed, with an error in a change of 4.1% among films, against a bar of 3.5% and 19% for predicting no change", "least_change_taken_as_resolved": "7%"}, "dielectric constant κ": {"bar": "missed, with an error in a change of 37% (45% among films), against a bar of 15% and 90% for predicting no change", "least_change_taken_as_resolved": "45%"}, "Tauc gap": {"bar": "missed, with an error in a change of 23%, against a bar of 9% and 39% for predicting no change", "least_change_taken_as_resolved": "26%"}, "mean bond length": {"bar": "missed, with an error in a change of 2.7% among films, against a bar of 2% and 22% for predicting no change", "least_change_taken_as_resolved": "4%"}, "mean coordination number": {"bar": "missed, with an error in a change of 13% (15% among films), against a bar of 10% and 69% for predicting no change", "least_change_taken_as_resolved": "17%"}}}, "atoms_in_the_cell": {"Mg": 12, "O": 62, "Si": 25}, "density_g_per_cm3": 2.565, "youngs_modulus_gpa": 86.282, "mean_coordination": 4.324, "mean_bond_length_angstrom": 1.771, "formation_energy_ev_per_atom": -2.967, "bulk_modulus_gpa": 57.113, "shear_modulus_gpa": 34.562, "failures": [], "structure_from_the_learned_potential": {"cubic_cell_side_angstrom": 10.901, "positions_angstrom": {"Mg": [[1.165, 8.628, 0.48], [9.197, 9.623, 1.663], [9.376, 6.886, 1.697], [8.691, 2.217, 4.618], [8.179, 4.992, 9.2], [1.131, 8.964, 8.475], [8.325, 4.264, 1.309], [9.311, 7.699, 7.045], [2.937, 6.596, 9.455], [1.645, 3.823, 9.699], [2.492, 3.915, 2.276], [4.775, 4.114, 8.011]], "O": [[9.332, 2.438, 0.481], [1.174, 5.74, 9.74], [6.615, 8.863, 4.5], [8.665, 9.197, 8.649], [2.099, 2.241, 5.771], [9.746, 5.293, 0.346], [8.868, 6.77, 8.762], [6.883, 2.45, 1.132], [0.489, 2.123, 9.626], [2.999, 7.781, 0.096], [7.061, 2.458, 6.049], [2.679, 3.752, 8.07], [10.414, 5.726, 4.446], [0.317, 8.143, 6.855], [5.109, 1.941, 7.772], [5.689, 0.312, 5.705], [2.014, 8.045, 4.776], [8.718, 8.178, 0.334], [8.937, 9.123, 5.741], [9.833, 0.105, 7.121], [9.144, 3.355, 8.886], [8.232, 6.861, 5.217], [8.134, 0.208, 1.641], [9.206, 0.692, 9.567], [0.926, 3.45, 3.758], [4.73, 0.966, 1.748], [4.614, 8.94, 6.162], [4.524, 10.147, 3.725], [6.152, 4.699, 4.903], [1.904, 5.741, 3.494], [6.712, 4.609, 7.564], [1.619, 1.317, 0.859], [5.407, 1.245, 10.203], [8.889, 8.328, 3.101], [0.23, 10.066, 1.682], [5.015, 9.104, 1.289], [4.061, 6.276, 4.815], [10.498, 1.61, 5.177], [0.484, 6.93, 1.301], [3.028, 8.064, 8.21], [1.452, 4.775, 5.955], [5.01, 6.298, 1.004], [2.201, 9.887, 6.699], [7.276, 0.412, 7.803], [10.857, 8.264, 9.796], [1.379, 4.306, 0.795], [2.744, 10.139, 1.861], [8.363, 5.555, 2.833], [2.97, 1.589, 9.499], [3.995, 3.94, 3.428], [0.235, 10.03, 4.948], [3.506, 7.608, 2.66], [4.044, 4.028, 6.088], [4.467, 5.271, 9.566], [4.654, 3.531, 0.609], [6.912, 4.855, 10.755], [1.551, 1.0, 3.409], [1.451, 10.356, 9.82], [4.265, 10.445, 8.331], [8.546, 4.291, 5.375], [8.665, 2.743, 2.811], [8.474, 0.323, 4.641]], "Si": [[0.882, 4.937, 4.454], [8.798, 5.58, 4.356], [2.884, 6.98, 3.96], [3.598, 9.291, 7.369], [1.147, 8.984, 5.764], [1.014, 1.974, 4.571], [4.161, 7.687, 1.185], [4.336, 10.328, 2.137], [1.422, 0.173, 2.02], [1.584, 0.979, 10.16], [5.323, 5.01, 0.033], [6.317, 1.236, 6.829], [2.488, 3.638, 6.505], [8.738, 10.77, 8.279], [5.406, 9.78, 5.012], [9.704, 2.222, 9.81], [5.395, 2.044, 0.729], [9.715, 10.709, 5.491], [4.394, 1.009, 8.977], [8.158, 8.405, 4.51], [0.464, 5.617, 0.334], [9.27, 8.036, 9.732], [4.554, 4.725, 4.662], [8.309, 1.741, 1.607], [7.072, 4.11, 6.101]]}}, "structure_relaxed_by_dft": {"cubic_cell_side_angstrom": 10.874, "positions_angstrom": {"Mg": [[1.168, 8.618, 0.485], [9.157, 9.598, 1.657], [9.355, 6.868, 1.7], [8.669, 2.216, 4.625], [8.15, 4.97, 9.165], [1.126, 8.936, 8.459], [8.304, 4.259, 1.296], [9.279, 7.663, 7.025], [2.93, 6.578, 9.419], [1.654, 3.815, 9.685], [2.485, 3.89, 2.267], [4.773, 4.112, 7.992]], "O": [[9.289, 2.447, 0.467], [1.173, 5.728, 9.708], [6.586, 8.838, 4.477], [8.632, 9.162, 8.631], [2.101, 2.227, 5.77], [9.715, 5.286, 0.335], [8.842, 6.74, 8.734], [6.856, 2.467, 1.18], [0.487, 2.12, 9.603], [2.987, 7.76, 0.085], [7.065, 2.449, 6.051], [2.687, 3.741, 8.062], [10.396, 5.723, 4.417], [0.309, 8.118, 6.839], [5.091, 1.939, 7.75], [5.667, 0.319, 5.678], [2.017, 8.019, 4.767], [8.681, 8.149, 0.338], [8.902, 9.103, 5.74], [9.813, 0.104, 7.109], [9.123, 3.337, 8.826], [8.207, 6.841, 5.208], [8.096, 0.214, 1.629], [9.187, 0.679, 9.553], [0.921, 3.433, 3.756], [4.691, 0.975, 1.74], [4.599, 8.917, 6.146], [4.487, 10.122, 3.711], [6.159, 4.67, 4.879], [1.917, 5.717, 3.472], [6.701, 4.61, 7.55], [1.599, 1.328, 0.87], [5.418, 1.254, 10.181], [8.876, 8.305, 3.098], [0.206, 10.046, 1.679], [5.009, 9.094, 1.268], [4.074, 6.258, 4.787], [10.47, 1.592, 5.178], [0.481, 6.923, 1.305], [3.009, 8.041, 8.18], [1.463, 4.77, 5.939], [5.006, 6.286, 1.01], [2.186, 9.875, 6.684], [7.249, 0.394, 7.788], [10.826, 8.24, 9.781], [1.376, 4.301, 0.794], [2.721, 10.107, 1.836], [8.335, 5.538, 2.821], [2.971, 1.588, 9.498], [4.002, 3.91, 3.403], [0.225, 9.994, 4.922], [3.494, 7.61, 2.645], [4.046, 4.016, 6.066], [4.46, 5.27, 9.536], [4.631, 3.532, 0.6], [6.897, 4.832, 10.72], [1.558, 0.984, 3.416], [1.45, 10.322, 9.814], [4.258, 10.414, 8.326], [8.548, 4.279, 5.368], [8.684, 2.742, 2.816], [8.441, 0.323, 4.626]], "Si": [[0.889, 4.928, 4.438], [8.781, 5.568, 4.341], [2.889, 6.962, 3.943], [3.585, 9.273, 7.352], [1.141, 8.958, 5.746], [1.015, 1.961, 4.572], [4.152, 7.675, 1.173], [4.312, 10.306, 2.123], [1.405, 0.172, 2.021], [1.578, 0.978, 10.143], [5.308, 5.004, 0.032], [6.299, 1.228, 6.811], [2.494, 3.627, 6.496], [8.713, 10.734, 8.262], [5.379, 9.758, 4.99], [9.677, 2.215, 9.773], [5.38, 2.052, 0.737], [9.688, 10.687, 5.477], [4.393, 1.009, 8.964], [8.131, 8.39, 4.501], [0.461, 5.614, 0.329], [9.239, 8.003, 9.711], [4.56, 4.703, 4.635], [8.291, 1.746, 1.616], [7.071, 4.099, 6.091]]}}, "run_times": ["melt and quench on the learned potential PET-MAD-S 1.6 (with VASP's single points, to correct its pressure), 6 runs (99 to 101 atoms): 6,175 to 10,473 s each on 4 vCPUs (AMD EPYC).", "r²SCAN+rVV10 relaxation in VASP, 6 runs (99 to 101 atoms): 248 to 374 s each on 16 vCPUs (AMD EPYC, Intel Xeon).", "r²SCAN response to a field in VASP, 4 runs (101 atoms): 631 to 1,437 s each on 16 vCPUs (AMD EPYC, Intel Xeon).", "r²SCAN response to a field in VASP (again, by damped steps, as the Born charges had missed their sum rule), 2 runs (101 atoms): 1,213 to 1,295 s each on 16 vCPUs (AMD EPYC).", "r²SCAN+rVV10 force constants in VASP, 4 runs (101 atoms): 391 to 646 s each on 16 vCPUs (AMD EPYC, Intel Xeon).", "r²SCAN+rVV10 elastic constants in VASP, 5 runs (99 to 101 atoms): 502 to 1,033 s each on 16 vCPUs (AMD EPYC, Intel Xeon).", "HSE06 levels in VASP, 4 runs (101 atoms): 120 to 162 s each on 16 vCPUs (AMD EPYC).", "r²SCAN optical spectrum in VASP, 4 runs (101 atoms): 296 to 550 s each on 16 vCPUs (AMD EPYC).", "r²SCAN+rVV10 elastic constants in VASP, with no result: 923 s on 16 vCPUs (AMD EPYC)."]}